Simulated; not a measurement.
{"formula": "CaBiO(CO3)F", "space_group": "Pcca", "property": "electronic permittivity and Born charges", "method": {"name": "HSE06 perturbation theory, with the ions held, on the structure from r²SCAN", "program": "dft", "known_error": "In our tests of HSE06 on 19 crystals without moments, the electronic permittivity was typically 2% from the measured one, and at worst 35% too low."}, "notes": ["Those differ slightly, which adds to the error of any difference between the runs, and can by itself fail a check.", "The indices and the reflectance, at normal incidence, hold well below the gap and above the vibrations, and the polarisability is by Clausius and Mossotti's relation. A single permittivity is a mean over directions, and the single index and the reflectance follow from the mean electronic permittivity. The principal indices are listed lowest first, and the birefringence is their spread.", "Tensors have x along a and y in the plane of a and b, and a Born tensor is that of the atom at its site's listed position, with a row for each direction of the field. An element's sites are numbered in the structure's order.", "The values leave out spin–orbit coupling.", "The remaining notes are on the crystal's structure and ground state.", "With spin–orbit coupling a gap in r²SCAN is usually too narrow, so it needn't be nearer the real one than the gap without."], "caution": "Some of these results are doubtful; see the notes after them.", "structure": {"cell": {"a": 5.354, "b": 13.591, "c": 5.359}, "sites": [["Ca", "4c", 0, 0.4006, 0.25], ["Bi", "4c", 0, 0.0945, 0.25], ["C", "4c", 0, 0.7439, 0.25], ["O", "4c", 0, 0.8406, 0.25], ["O", "4d", 0.25, 0, 0.0027], ["O", "8f", 0.1482, 0.3007, 0.8973], ["F", "4e", 0.25, 0.5, 0.0125]], "relaxed_in": "r²SCAN", "starting_structure": "a measured one from the Crystallography Open Database"}, "values": {"electronic_permittivity": 3.6, "refractive_index": 1.9, "principal_refractive_indices": [1.803, 1.943, 1.944], "birefringence": 0.141, "reflectance_below_the_gap": 0.096, "electronic_polarisability_Å3_per_formula_unit": 10.8, "electronic_permittivity_tensor": [[3.78, 0, 0], [0, 3.25, 0], [0, 0, 3.78]], "born_charges_e": [{"site": "Ca", "mean": 2.72, "tensor": [[2.44, 0, 0.14], [0, 3.29, 0], [-0.2, 0, 2.43]]}, {"site": "Bi", "mean": 4.24, "tensor": [[5.06, 0, 0.04], [0, 2.61, 0], [-0.06, 0, 5.05]]}, {"site": "C", "mean": 2.31, "tensor": [[1.83, 0, 1.25], [0, 3.28, 0], [1.24, 0, 1.82]]}, {"site": "O1", "mean": -2.03, "tensor": [[-1.85, 0, 0.01], [0, -2.42, 0], [0.01, 0, -1.84]]}, {"site": "O2", "mean": -2.54, "tensor": [[-3.03, 0.03, 0], [0.02, -1.58, 0], [0, 0, -3.03]]}, {"site": "O3", "mean": -1.66, "tensor": [[-1.64, -0.55, -0.55], [-0.47, -1.71, -0.47], [-0.55, -0.54, -1.63]]}, {"site": "F", "mean": -1.38, "tensor": [[-1.18, -0.08, 0], [-0.06, -1.77, 0], [0, 0, -1.18]]}]}, "ground_state": {"method": "r²SCAN", "program": "dft", "energy_above_hull_meV_per_atom": 0, "magnetic_order": "none"}, "notes_on_the_results": {"notes": ["The field's k-mesh was a little too coarse. So HSE06's response is corrected by two thirds of the change that r²SCAN shows from that mesh to a converged one, since HSE06's electronic permittivity changed by about that share in our tests. Uncorrected, the mean electronic permittivity is 3.59.", "The structure's stability wasn't tested in HSE06. In r²SCAN a vibration at Γ is imaginary, at 50i cm⁻¹.", "The remaining notes are on the crystal's structure and ground state.", "Without spin–orbit coupling, a wide gap in r²SCAN of an oxide of Bi is typically within about 10% of the measured edge of absorption."]}, "run_times": {"this_property": ["HSE06 single point (32 atoms, 12 k-points): 28 s on 16 vCPUs (AMD EPYC).", "HSE06 DFPT permittivity and Born charges with their ground state (32 atoms, 12 k-points): 15 min on 16 vCPUs (AMD EPYC).", "r²SCAN DFPT permittivity and Born charges with their ground state (32 atoms, 12 k-points): 2.0 min on 16 vCPUs (AMD EPYC).", "r²SCAN DFPT permittivity and Born charges with their ground state (32 atoms, 36 k-points, further k-points of its own for the field's response): 50 s on 16 vCPUs (AMD EPYC).", "Together these used 5.0 vCPU-hours."]}}